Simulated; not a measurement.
{"property": "XPS core-level shifts at a defect", "host": "crystalline InGaZnO₄, with Ga and Zn ordered in rows", "formula": "InGaZnO4", "space_group": "P2/m", "defect": "W on a site of In next to a vacancy of Zn", "symbol": "W_In–v_Zn(+1)", "charge": 1, "series": ["Core-level shifts of W in crystalline InGaZnO₄, with Ga and Zn ordered in rows", "Core-level shifts of the host's atoms around a guest on a site of In next to a vacancy of Zn in crystalline InGaZnO₄, with Ga and Zn ordered in rows"], "method": "Every value is calculated by DFT, and not measured, in the plane-wave PAW program VASP 6.6.1. The cell has 168 sites, on a lattice from r²SCAN in our DFT code, with one mean-value k-point, a cutoff of 410 eV, a finer grid for the density than usual and the PAW files Ga_d_GW, In_d, O, W_sv and Zn. The start is the lowest state of this charge in an earlier search of many sites, shapes and spins, in r²SCAN and HSE06. Its relaxation is in the meta-GGA r²SCAN, as a closed shell. That state's bonds, charges and core levels are used to choose at most three atoms, within 5.5 Å of the defect. On that structure, r²SCAN, the screened hybrid HSE06 and the GGA PBEsol give each one's binding energy as the difference of two total energies (ΔSCF), without and with a whole core hole. Its electron leaves the cell, the valence electrons relax, and the atoms and the other core electrons are held. The hole has no spin, and there is no spin–orbit coupling. Such an energy holds a constant of the PAW file, so only its shift is given, from a reference in the same supercell. Our own code aligns each cell with the perfect one by its far atoms' core levels, and takes out the potential of a charged defect's images, as Kumagai and Oba's point charges (Phys. Rev. B 89, 195205) in the crystal's calculated static permittivity. Bader charges are from critic2, with the smooth valence density summed in the whole density's basins, so they can differ from all-electron ones. The warm-ups start from neutral atoms' density, which in a charged cell draws a harmless warning from VASP's mixer (BRMIX).", "definitions": "A positive shift is to a higher binding energy. It's that between two peaks of one sample, with one Fermi level, in the limit of few defects. A defect that moves the Fermi level also moves all the peaks together, which isn't counted. A charged defect's own potential is counted, with no screening by free carriers or by a nearby defect of the other sign. The initial-state part is from the Kohn–Sham core level in the ground state, and the screening part is the rest, which is negative where the electrons screen the hole better than at the reference. The final state is the one that an SCF with a closed shell reached, and there are no satellites, widths or intensities. Few atoms lie beside a dilute defect, so a shift doesn't show that its peak could be seen. A small v is a vacancy.", "lab_check": "This method missed its lab check, whose mark was a mean miss of 25%. On 36 shifts of a host's atom with one or two known bonds changed, r²SCAN's mean miss was 0.63 eV, or 56% of the measured shifts' mean size (59% in HSE06 and 52% in PBEsol). Of the 34 that were measured at 0.3 eV or more, it gave 33 the right sign and 1 almost no shift, but it gave the smaller shift of Si–H in silicon the wrong sign. All are lines of O, C, Si, Ge or As, so no metal's line was checked, and none was measured at a lone defect in a bulk crystal. They are of the same bond at a surface, at an interface or in a film, where its strain, screening and charge differ. Our shift was too large in 13 of the 14 where our defect was charged (mostly O–H), and too small in 15 of the 22 where it was neutral. On 6 shifts between two forms of a guest, mostly in heavily doped or implanted samples, r²SCAN's mean miss was 2.55 eV (89%), with every sign right. Most of that miss is from two shifts in SiO₂ between forms of opposite charge, which it made about 2.5 times too large.", "known_error": "In our tests in r²SCAN, a cell about twice as large moved 35 shifts at 16 charged defects by a mean 0.02 eV (1.5% of their mean size) and at most 0.08, and 12 shifts at 6 neutral ones by a mean 0.04 eV (6%) and at most 0.15, at a deep defect in silicon. A cutoff of 600 eV with harder PAW files for the light elements moved 20 shifts by a mean 0.01 eV (0.7%). Like atoms' core levels in the perfect cells differ by up to 0.04 eV, and mostly by under 0.01, so a shift of under 0.1 eV means little. Searching 61 defects again, with three times the random moves, found a lower state at 7 of their 183 stable charges (4%).", "lines": [{"line": "W 4f", "atom": "W1", "which": "the defect's own W", "neighbours_in_r²SCAN": "7 O at 1.82 to 2.39 Å", "Bader_charge_in_r²SCAN_e": 3.0, "against": "the line of W_Ga(+3) in the same crystal", "note": "With the hole the lowest empty level lies only 0.16 eV in r²SCAN and 0.14 eV in PBEsol above the highest filled one, at this k-point. So some charge may have fallen towards that hole, or another final state may lie close by, and this shift is less sure. With the hole in the reference the lowest empty level lies only 0.12 eV in r²SCAN and 0.13 eV in PBEsol above the highest filled one, at this k-point, and the far atoms feel only part of the charge that they do of a hole in the perfect crystal (66% in r²SCAN and 66% in PBEsol). So some charge may have fallen towards that hole, or another final state may lie close by, and this shift is less sure.", "shift_eV": {"r²SCAN": -0.76, "HSE06": -0.87, "PBEsol": -0.71}, "agreement_between_methods": "The three methods agree on the sign. They span 0.16 eV, or 21% of their mean size.", "parts_in_r²SCAN_eV": {"initial_state": -0.65, "screening": -0.11}, "alignment_and_images_included_in_r²SCAN_eV": -0.72, "reference_sites_in_r²SCAN": [{"neighbours": "5 O at 1.79 to 2.10 Å", "Bader_charge_e": 2.94}]}, {"line": "O 1s", "atom": "O2", "which": "the O whose bonds the defect changes most, or one of several such, which is on or near a site of its own, 1.8 Å from the nearest part of the defect", "neighbours_in_r²SCAN": "1 W at 1.82 Å and 2 In at 2.24 to 2.28 Å", "Bader_charge_in_r²SCAN_e": -1.06, "against": "the line of O on the same kind of site in the perfect crystal", "shift_eV": {"r²SCAN": 1.04, "HSE06": 1.13, "PBEsol": 0.95}, "shift_from_the_mean_line_of_all_its_sites_eV": {"r²SCAN": 0.81, "HSE06": 0.9, "PBEsol": 0.72}, "agreement_between_methods": "The three methods agree on the sign. They span 0.18 eV, or 17% of their mean size.", "parts_in_r²SCAN_eV": {"initial_state": 1.31, "screening": -0.27}, "alignment_and_images_included_in_r²SCAN_eV": 0.17, "reference_sites_in_r²SCAN": [{"share": 0.25, "neighbours": "2 Ga at 1.88 to 2.15 Å and 2 Zn at 1.97 to 1.98 Å", "Bader_charge_e": -1.3, "shift_from_the_mean_eV": 0.07}, {"share": 0.25, "neighbours": "2 Ga at 1.89 to 1.90 Å and 2 Zn at 1.99 to 2.34 Å", "Bader_charge_e": -1.3, "shift_from_the_mean_eV": 0.27}, {"is_this_atom's": true, "share": 0.25, "neighbours": "1 Zn at 1.98 Å and 3 In at 2.15 to 2.17 Å", "Bader_charge_e": -1.28, "shift_from_the_mean_eV": -0.24}, {"share": 0.25, "neighbours": "1 Ga at 1.94 Å and 3 In at 2.21 to 2.23 Å", "Bader_charge_e": -1.3, "shift_from_the_mean_eV": -0.1}]}, {"line": "O 1s", "atom": "O7", "which": "of the O at and around the defect, the one with the largest negative initial-state shift, which is on or near a site of its own, 2.1 Å from the nearest part of the defect", "neighbours_in_r²SCAN": "2 Ga at 1.83 to 1.84 Å and 1 Zn at 2.15 Å", "Bader_charge_in_r²SCAN_e": -1.27, "against": "the line of O on the same kind of site in the perfect crystal", "shift_eV": {"r²SCAN": -0.69, "HSE06": -0.72, "PBEsol": -0.65}, "shift_from_the_mean_line_of_all_its_sites_eV": {"r²SCAN": -0.43, "HSE06": -0.45, "PBEsol": -0.39}, "agreement_between_methods": "The three methods agree on the sign. They span 0.07 eV, or 10% of their mean size.", "parts_in_r²SCAN_eV": {"initial_state": -0.73, "screening": 0.04}, "alignment_and_images_included_in_r²SCAN_eV": 0.16, "reference_sites_in_r²SCAN": [{"share": 0.25, "neighbours": "2 Ga at 1.88 to 2.15 Å and 2 Zn at 1.97 to 1.98 Å", "Bader_charge_e": -1.3, "shift_from_the_mean_eV": 0.07}, {"is_this_atom's": true, "share": 0.25, "neighbours": "2 Ga at 1.89 to 1.90 Å and 2 Zn at 1.99 to 2.34 Å", "Bader_charge_e": -1.3, "shift_from_the_mean_eV": 0.27}, {"share": 0.25, "neighbours": "1 Zn at 1.98 Å and 3 In at 2.15 to 2.17 Å", "Bader_charge_e": -1.28, "shift_from_the_mean_eV": -0.24}, {"share": 0.25, "neighbours": "1 Ga at 1.94 Å and 3 In at 2.21 to 2.23 Å", "Bader_charge_e": -1.3, "shift_from_the_mean_eV": -0.1}]}], "structure_in_r²SCAN": {"shape": "One W lies 0.57 Å from a 6-fold site of In, with 7 O at 1.82 to 2.39 Å. A 5-fold site of Zn is empty, 3.10 Å from the W. The site of In that holds W is of kind 1 of 2, which has 6 O at 2.17 to 2.23 Å in the perfect crystal.", "largest_force_eV_per_Å": 0.03, "triplet_above_the_closed_shell_at_this_structure_and_k_point_eV": 2.44, "nearest_and_most_shifted_atoms": {"columns": "atom, x, y and z (Å from the defect's middle), Bader charge (e), and initial-state shift (eV; Ga 2p, O 1s, W 4f and Zn 2p) from its own site in the perfect crystal, or for one of the defect's own atoms from its reference", "rows": ["W1 0.026 0.968 -1.209 +3.00 -0.65", "O2 -0.083 -0.801 -0.791 -1.06 +1.31", "O3 -1.663 1.771 -0.815 -1.18 +1.16", "O4 1.707 1.866 -0.733 -1.21 +1.02", "O5 0.049 1.213 0.797 -1.17 +0.64", "O6 1.750 -1.919 1.662 -1.27 -0.66", "O7 -1.820 -1.996 1.515 -1.27 -0.73", "O8 0.012 2.559 -2.585 -1.25 +0.77", "O9 1.428 0.140 -2.590 -1.25 +0.70", "O10 -1.532 0.052 -2.772 -1.27 +0.41", "O11 0.061 -0.861 3.628 -1.28 -0.15", "Zn12 -1.622 -1.889 3.658 +1.35 -0.17", "Ga13 1.656 -1.872 3.646 +1.94 -0.19", "Ga14 1.679 1.911 1.368 +1.94 +0.49", "Zn15 -1.720 1.852 1.355 +1.35 +0.53", "Zn16 1.608 -3.782 1.230 +1.33 -0.05", "O17 1.502 1.833 3.351 -1.30 +0.88", "O18 -1.537 1.873 3.468 -1.30 +0.78"]}, "references": {"W_Ga(+3)": "One W lies on a 5-fold site of Ga, with 5 O at 1.79 to 2.10 Å."}, "primitive_cell_Å": ["6.6346 0.0248 0.0275", "-1.6479 2.8543 0.0000", "1.6985 0.9806 8.6074"], "supercell_matrix": [[-2, -3, 1], [0, 3, -1], [-1, -3, -1]], "nearest_image_Å": 13.2}, "run_times": ["r²SCAN relaxation in VASP, with core levels and a triplet's single point, 2 runs (167 to 168 atoms): 1,744 to 2,508 s each on 16 vCPUs (AMD EPYC, Intel Xeon).", "r²SCAN relaxation of the perfect cell in VASP, with core levels (168 atoms): 1,183 s on 16 vCPUs (AMD EPYC).", "r²SCAN single point in VASP, and its Bader charges in critic2, 3 runs (167 to 168 atoms): 533 to 760 s each on 16 vCPUs (AMD EPYC).", "r²SCAN single points without a core hole and with each, in VASP, from a semilocal warm-up, 3 runs (167 to 168 atoms): 2,516 to 3,496 s each on 16 vCPUs (AMD EPYC).", "HSE06 single point without a core hole, in VASP, from a semilocal warm-up, 3 runs (167 to 168 atoms): 2,836 to 3,777 s each on 16 vCPUs (AMD EPYC, Intel Xeon).", "HSE06 single point with a core hole, in VASP, from a semilocal warm-up, 8 runs (167 to 168 atoms): 2,747 to 4,525 s each on 16 vCPUs (AMD EPYC, Intel Xeon).", "PBEsol single points without a core hole and with each, in VASP, from a semilocal warm-up, 3 runs (167 to 168 atoms): 1,538 to 3,202 s each on 16 vCPUs (AMD EPYC).", "PBEsol single point without a core hole, in VASP, from a semilocal warm-up (168 atoms): 293 s on 16 vCPUs (AMD EPYC)."]}